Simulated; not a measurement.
{"formula": "Sr3Cu2Cd2Sb4", "space_group": "P-3m1", "property": "relaxed structure and formation energy", "method": {"name": "r²SCAN+rVV10", "program": "dft"}, "notes": ["A learned potential took the relaxation's first steps, and DFT finished it. No distortion of lower symmetry was looked for, except any that an order of spins or orbitals brings, so the crystal may be unstable against one.", "The values with spin–orbit coupling rest on a further run, with no atom moved. All the others leave it out.", "The hull is built from a list of measured and predicted phases of these elements, in the same method. Most of those were relaxed by a learned potential and then loosely by DFT, which in a few left the potential's cell as it was.", "In our tests the cohesive energies of 22 transition metals missed by 0.4 eV per atom on average, and a compound carries its elements' errors in proportion.", "A label such as Sr1 counts that element's sites, in the structure's order.", "Our list of phases has no other structure of this formula, so none was compared.", "With spin–orbit coupling a gap in r²SCAN+rVV10 is usually too narrow, so it needn't be nearer the real one than the gap without."], "caution": "Some of these results are doubtful; see the notes after them.", "structure": {"cell": {"a": 4.589, "c": 16.632}, "sites": [["Sr", "1a", 0, 0, 0], ["Sr", "2c", 0, 0, 0.2605], ["Cu", "2d", "1/3", "2/3", 0.1317], ["Cd", "2d", "1/3", "2/3", 0.5598], ["Sb", "2d", "1/3", "2/3", 0.3804], ["Sb", "2d", "1/3", "2/3", 0.8698]], "relaxed_in": "r²SCAN+rVV10", "before_relaxation": {"source": "a calculated one from the Alexandria database", "space_group": "P-3m1", "cell": {"a": 4.65, "c": 16.791}, "sites": [["Sr", "1a", 0, 0, 0], ["Sr", "2c", 0, 0, 0.2604], ["Cu", "2d", "1/3", "2/3", 0.1326], ["Cd", "2d", "1/3", "2/3", 0.5606], ["Sb", "2d", "1/3", "2/3", 0.3799], ["Sb", "2d", "1/3", "2/3", 0.8698]]}}, "values": {"formation_energy_eV_per_atom": -0.731, "energy_above_hull_meV_per_atom": 12, "cohesive_energy_eV_per_atom": 3.27, "band_gap_eV": 0.38, "gap_is_direct": false, "least_direct_gap_eV": 0.61, "density_g_per_cm3": 6.03, "volume_Å3_per_atom": 27.58, "magnetic_order": "none", "formation_energy_with_spin_orbit_eV_per_atom": -0.73, "band_gap_with_spin_orbit_eV": 0.22, "least_direct_gap_with_spin_orbit_eV": 0.46, "dimensions_of_bonding": 3, "is_polar": false, "nearest_neighbours_Å": {"Cu–Sb": 2.65, "Cd–Sb": 2.83, "Sr–Sb": 3.32}, "neighbours": {"Sr1": "6 Sb at 3.42 Å and 6 Cu at 3.44 Å", "Sr2": "6 Sb (3 at 3.32 and 3 at 3.42 Å) and 3 Cu at 3.41 Å", "Cu": "3 Sb at 2.65 Å and 6 Sr (3 at 3.41 and 3 at 3.44 Å)", "Cd": "4 Sb (3 at 2.83 and 1 at 2.98 Å) and 3 Cd at 3.31 Å", "Sb1": "4 Cd (3 at 2.83 and 1 at 2.98 Å) and 3 Sr at 3.32 Å", "Sb2": "3 Cu at 2.65 Å and 6 Sr at 3.42 Å"}, "shortest_distances_of_other_pairs_Å": {"Sr–Cd": 3.99}, "lowest_mixture_of_other_formulas": [{"formula": "SrCuSb", "space_group": "P6_3/mmc", "share_of_atoms": 0.545, "formation_energy_eV_per_atom": -0.83, "structure_is_from": "the Materials Project"}, {"formula": "SrCd2Sb2", "space_group": "P-3m1", "share_of_atoms": 0.455, "formation_energy_eV_per_atom": -0.637, "structure_is_from": "the Materials Project"}], "energy_above_that_mixture_meV_per_atom": 12}, "notes_on_the_results": {"notes": ["With a gap as narrow as this crystal's, r²SCAN+rVV10 can put the wrong valley lowest, as it does in Ge.", "The formation energy is relative to fcc Sr (ferromagnetic in r²SCAN+rVV10, unlike the real metal; the moments lower that metal by about 8 meV per Sr atom), fcc Cu, hcp Cd and rhombohedral Sb.", "No moments survive from a start with parallel spins.", "The band gap is indirect, from Γ to L. The least direct gap lies at Γ.", "In r²SCAN+rVV10, a gap as narrow as this crystal's is often half the real one, or less."], "on_the_method": {"known_error": "On compounds with a large volume per atom in our tests, it missed measured formation enthalpies by 0.06 eV per atom and volumes by 1.7% on average. Its competing phases and elements may have used any of our builds. Put on one zero, their energies agreed within 0.13 meV per atom in nine of ten, but about one magnetic run in fifty ended in another state."}}, "run_times": {"relaxation_and_ground_state": ["The learned potential PET-MAD, first guess at the structure, which DFT may not use (11 atoms): 10 s on 4 vCPUs (Intel Xeon).", "r²SCAN+rVV10 single point, 4 runs (11 atoms): from 13 s (72 k-points) to 23 s (256 k-points) on 4 vCPUs (Intel Xeon), summing to 72 s.", "r²SCAN+rVV10 relaxation (11 atoms, 98 k-points, 5 steps): 7 s on 16 vCPUs (Intel Xeon).", "r²SCAN+rVV10 single point with band energies (11 atoms, 98 k-points, bands at 69 k-points): 8 s on 16 vCPUs (Intel Xeon).", "r²SCAN+rVV10 single point with band energies (11 atoms, 98 k-points, bands at 19 k-points): 20 s on 4 vCPUs (Intel Xeon).", "r²SCAN+rVV10+SOC single point with band energies, 2 runs (11 atoms, 72 k-points): 14 s (with a search for the band edges over many further k-points) and 26 s (bands at 9 k-points) on 16 vCPUs (Intel Xeon).", "Together these used 21 vCPU-minutes."]}}